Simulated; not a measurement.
{"formula": "SrTeO3", "space_group": "P2_1/c", "property": "spin–orbit splittings at the band edges", "method": {"name": "r²SCAN with spin–orbit coupling", "program": "dft", "known_error": "In our tests on 11 semiconductors with no atom heavier than tellurium, r²SCAN's split-off energies were typically 5% under the measured ones (in Carrier and Wei, arXiv:cond-mat/0403409), while its gaps are usually too narrow, and its spin splittings have had only one test against measurement (Sakano et al., arXiv:1205.3005)."}, "notes": ["The bands, and so the gap, were made self-consistent with spin–orbit coupling, with no atom moved.", "The crystal has an inversion, which with time reversal keeps every level twofold, so no band's spins are split.", "Coordinates of k are in the reciprocal axes of the conventional cell.", "The remaining notes are on the crystal's structure and ground state.", "The gap in r²SCAN is typically 20 to 30% too narrow, by our tests."], "structure": {"cell": {"a": 6.796, "b": 7.238, "c": 8.716, "beta": 126.73}, "sites": [["Sr", "4e", 0.139, 0.1286, 0.3695], ["Te", "4e", 0.372, 0.6689, 0.6048], ["O", "4e", 0.0881, 0.6839, 0.9799], ["O", "4e", 0.2221, 0.0297, 0.9368], ["O", "4e", 0.394, 0.5899, 0.8189]], "relaxed_in": "r²SCAN", "starting_structure": "a calculated one from the Materials Project"}, "values": {"r²SCAN_gap_without_the_coupling_eV": 4.13, "r²SCAN_gap_with_the_coupling_eV": 4.11, "valence_top_at": "zone-boundary point k = (0.5, 0.5, −0.5)", "conduction_bottom_at": "near k = (0, 0.17, 0)", "valence_spin_splitting_meV": 0, "valence_spin_splitting_coefficient_α_eV_Å": 0, "conduction_spin_splitting_meV": 0, "conduction_spin_splitting_coefficient_α_eV_Å": 0}, "ground_state": {"method": "r²SCAN", "program": "dft", "energy_above_hull_meV_per_atom": 0, "magnetic_order": "none"}, "notes_on_the_results": {"notes": ["Without the coupling, neither edge is a threefold level that lies clear of the other bands, so no split-off energy is given."]}, "run_times": {"this_property": ["r²SCAN+SOC single point with band energies (20 atoms, 36 k-points, with a search for the band edges over many further k-points): 23 s on 16 vCPUs (AMD EPYC)."]}}